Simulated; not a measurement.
{"formula": "GaAl3P4", "space_group": "P-43m", "property": "a dopant's or impurity's charge states, levels and formation energy", "of": {"defect": "Re on Ga's site"}, "series": ["Guests on Ga's site in GaAl3P4 (P-43m)", "Re on Ga's site in different crystals"], "results": {"r²SCAN": {"method": {"name": "r²SCAN supercell at one k-point, searched from several starting structures in PBEsol, corrected for its size, and set against HSE06's band edges, with the energies of the states that are stable or nearly so from a larger supercell of 96 atoms", "program": "VASP 6.6.1 for the supercells and the alignment of the band edges, and our DFT code for the host's permittivities, gap in HSE06 and competing phases, with our own scripts for the search, the relaxations and the size correction", "known_error": "As it's run here, against 33 measured levels of 4d and 5d metals on a site (21 in Si or Ge), this method was 0.18 eV off on average, or 14% of the gap (35% at worst), and mostly too high, where guessing mid-gap is 26% off. Any that it didn't find in the gap (5) count as at its edge. That passed our mark. The tests of the method as it's run here weren't blind: the calculation, and our rules for which values count, were refined after results on those cases had been seen, though nothing was fitted to them. Formation energies were checked only for 8 interstitial 3d metals in Si, and were 0.43 eV (16%) from measured ones on average, and mostly too low.", "formation_energies": "They are VASP's, all lowered by 0.01 eV, which is our DFT code's difference from it on single points at a charge of 0, each with its own elements. That is because VASP's PAW files here are lighter."}, "values": {"host_band_gap_in_HSE06_eV": 2.31, "stable_charges": [2, 1, 0, -1], "transition_levels": [{"charges": "+2/+1", "above_valence_band_eV": 0.39, "below_conduction_band_eV": 1.91}, {"charges": "+1/0", "above_valence_band_eV": 0.94, "below_conduction_band_eV": 1.37}, {"charges": "0/-1", "above_valence_band_eV": 2.16, "below_conduction_band_eV": 0.14}], "formation_energy_with_fermi_level_at_valence_band_top_eV": {"+2": 1.49, "+1": 1.89, "0": 2.83, "-1": 4.99, "-2": 7.77}, "formation_energy_with_fermi_level_in_mid_gap_eV": 2.83, "growth_for_these_energies": {"favours_the_defect": "most", "chemical_potentials_from_elements_at_0_K_eV": {"Re": -0.13, "Ga": -0.39}, "in_equilibrium_with": ["solid Re₂P from the Materials Project", "solid Re₃P₄ from the Materials Project", "solid GaP from the Materials Project"]}, "unpaired_electrons": {"+2": 2, "+1": 1, "0": 0, "-1": 1}, "capture_of_a_carrier": {"charge_before": 1, "captures": "electron", "zero_phonon_line_eV": 1.37, "relaxation_energy_eV": 0.12, "mean_phonon_energy_meV": null, "huang_rhys_factor": null, "classical_barrier_to_nonradiative_capture_eV": null, "emission_peak_if_radiative_eV": 1.25, "emission_width_at_300_K_eV": 0.19}}, "bader_charges": {"method": "Bader's partition of r²SCAN's density in our DFT code, on VASP's structures and spins, in units of e. They are usually much smaller than formal charges.", "by_the_cell's_charge": {"+2": {"guest": 0.75, "atom_that_it_replaces": 0.93, "nearest_neighbours": [{"element": "P", "count": 4, "mean_charge": -1.52, "in_the_perfect_crystal": -1.89}]}, "+1": {"guest": 0.67, "atom_that_it_replaces": 0.93, "nearest_neighbours": [{"element": "P", "count": 4, "mean_charge": -1.64, "in_the_perfect_crystal": -1.89}]}, "0": {"guest": 0.57, "atom_that_it_replaces": 0.93, "nearest_neighbours": [{"element": "P", "count": 4, "mean_charge": -1.75, "in_the_perfect_crystal": -1.89}]}, "−1": {"guest": 0.45, "atom_that_it_replaces": 0.93, "nearest_neighbours": [{"element": "P", "count": 4, "mean_charge": -1.85, "in_the_perfect_crystal": -1.89}]}}}, "second_code": {"method": "Our DFT code repeated the stable states in r²SCAN as single points on VASP's structures and spins, with its own PAW files and its own energies of the elements. It then searched each for a lower electronic state, with the spin free and the atoms held. The structures, the band edges, any change in a larger supercell and any hydrogen-like estimate are taken from the first calculation, so those aren't checked.", "levels_above_valence_band": {"(+2/+1)": {"VASP_eV": 0.39, "dft_eV": 0.41, "difference_as_percent_of_the_gap": 0.5}, "(+1/0)": {"VASP_eV": 0.94, "dft_eV": 0.95, "difference_as_percent_of_the_gap": 0.6}, "(0/−1)": {"VASP_eV": 2.16, "dft_eV": 2.16, "difference_as_percent_of_the_gap": -0.1}}, "formation_energy_from_the_elements_in_mid_gap": {"VASP_eV": 3.1, "dft_eV": 3.09, "difference_as_percent": -0.3}, "search_by_charge": {"+2": "It found no state more than 0.05 eV lower.", "+1": "It found no state more than 0.05 eV lower.", "0": "It found no state more than 0.05 eV lower.", "−1": "It found no state more than 0.05 eV lower."}}, "g0w0": {"method": "Our DFT code ran G₀W₀ from r²SCAN, without spin–orbit coupling, on the host's own cell, with a k-mesh of 3×3×3, and on the defect's closed shells, with the supercell's 48 sites and one k-point. A closed shell's quasiparticle gives the level with the atoms held, and our own code corrects that for the cell's size, taking its charge as a point. VASP's energy of the relaxation that follows is added where an electron leaves, and subtracted where one arrives. A level that takes several electrons at once is the mean of its steps. These levels weren't converged in the cell's size or checked against measurements, and a d or f level can depend strongly on the functional from which G₀W₀ starts.", "host's_gap_eV": 2.62, "levels": {"(+1/0)": {"r²SCAN's_level_as_percent_of_HSE06's_gap": 41, "G₀W₀'s_level_above_its_valence_band_eV": 1.08, "as_percent_of_its_gap": 41, "steps": [{"from_charge": 0, "to_charge": 1, "G₀W₀'s_level_with_the_atoms_held_eV": 0.97, "r²SCAN's_relaxation_energy_eV": 0.1, "change_in_a_larger_supercell_eV": 0.01}]}, "(0/−1)": {"r²SCAN's_level_as_percent_of_HSE06's_gap": 94, "G₀W₀'s_level_above_its_valence_band_eV": 2.3, "as_percent_of_its_gap": 88, "steps": [{"from_charge": 0, "to_charge": -1, "G₀W₀'s_level_with_the_atoms_held_eV": 2.48, "r²SCAN's_relaxation_energy_eV": 0.14, "change_in_a_larger_supercell_eV": -0.04}]}}}}, "HSE06": {"method": {"name": "HSE06 supercell at one k-point, with the atoms relaxed from where r²SCAN left them after a search in PBEsol, and corrected for its size, with r²SCAN's changes of energy in a larger supercell of 96 atoms", "program": "Our DFT code, after the semilocal runs in VASP 6.6.1, with our own scripts for the search, the relaxations and the size correction", "known_error": "As it's run here, against 33 measured levels of 4d and 5d metals on a site (21 in Si or Ge), this method was 0.12 eV off on average, or 10% of the gap (32% at worst), and mostly too high, where guessing mid-gap is 26% off. Any that it didn't find in the gap (6) count as at its edge. That passed our mark. The tests of the method as it's run here weren't blind: the calculation, and our rules for which values count, were refined after results on those cases had been seen, though nothing was fitted to them."}, "values": {"host_band_gap_eV": 2.31, "stable_charges": [2, 1, 0, -1], "transition_levels": [{"charges": "+2/+1", "above_valence_band_eV": 0.25, "below_conduction_band_eV": 2.05}, {"charges": "+1/0", "above_valence_band_eV": 0.86, "below_conduction_band_eV": 1.44}, {"charges": "0/-1", "above_valence_band_eV": 2.13, "below_conduction_band_eV": 0.18}], "capture_of_a_carrier": {"charge_before": 1, "captures": "electron", "zero_phonon_line_eV": 1.44, "relaxation_energy_eV": 0.11, "mean_phonon_energy_meV": null, "huang_rhys_factor": null, "classical_barrier_to_nonradiative_capture_eV": null, "emission_peak_if_radiative_eV": 1.33, "emission_width_at_300_K_eV": 0.18}}}, "DD-RSH-CAM": {"method": {"name": "DD-RSH-CAM supercell at one k-point, with the atoms relaxed from where r²SCAN left them after a search in PBEsol, and corrected for its size, with r²SCAN's changes of energy in a larger supercell of 96 atoms", "program": "Our DFT code, after the semilocal runs in VASP 6.6.1, with our own scripts for the search, the relaxations and the size correction", "known_error": "As it's run here, against 31 measured levels of 4d and 5d metals on a site (21 in Si or Ge), this method was 0.17 eV off on average, or 13% of the gap (32% at worst), and mostly too high, where guessing mid-gap is 25% off. Any that it didn't find in the gap (6) count as at its edge. That passed our mark. It gave no value for 2 more. The tests of the method as it's run here weren't blind: the calculation, and our rules for which values count, were refined after results on those cases had been seen, though nothing was fitted to them."}, "values": {"host_band_gap_eV": 2.46, "stable_charges": [2, 1, 0, -1], "transition_levels": [{"charges": "+2/+1", "above_valence_band_eV": 0.37, "below_conduction_band_eV": 2.09}, {"charges": "+1/0", "above_valence_band_eV": 0.94, "below_conduction_band_eV": 1.52}, {"charges": "0/-1", "above_valence_band_eV": 2.23, "below_conduction_band_eV": 0.23}], "capture_of_a_carrier": {"charge_before": 1, "captures": "electron", "zero_phonon_line_eV": 1.52, "relaxation_energy_eV": 0.12, "mean_phonon_energy_meV": null, "huang_rhys_factor": null, "classical_barrier_to_nonradiative_capture_eV": null, "emission_peak_if_radiative_eV": 1.4, "emission_width_at_300_K_eV": 0.18}}}}, "formation_energy_from_the_elements_in_mid_gap": {"about": "The guest comes from its element at 0 K, and any atom that it replaces returns to its own, so no compound limits their chemical potentials. The Fermi level is in the middle of HSE06's gap, and each method has its own lowest charge there. The elements have r²SCAN's structures and magnetic orders in each method, but for weak moments and moves worth under 0.05 eV, and any change that r²SCAN found in a larger supercell is added in each. Unless it's noted otherwise, the r²SCAN and rev-vdW-DF2 values are VASP's, shifted by our DFT code's difference from it on single points in r²SCAN. The HSE06 value comes from the same code and supercells as its levels, with no dispersion forces. The rev-vdW-DF2 value comes from single points in VASP on r²SCAN's structures and spins, at each charge within 0.5 eV of the lowest in r²SCAN. HSE06's and rev-vdW-DF2's formation energies haven't been checked against measurements. HSE06's value rests on elemental Re, and a hybrid is poorly suited to a metal with partly filled d bands.", "r²SCAN": {"program": "VASP, shifted towards our DFT code", "charge": 0, "energy_eV": 3.09}, "HSE06": {"program": "our DFT code", "charge": 0, "energy_eV": 3.1, "by_charge_with_fermi_level_at_valence_band_top_eV": {"+2": 1.98, "+1": 2.23, "0": 3.1, "−1": 5.22}}, "rev-vdW-DF2": {"program": "VASP, shifted towards our DFT code", "charge": 0, "energy_eV": 3.17}, "agreement": {"on_the_sign": "they agree", "spread_eV": 0.08, "spread_as_percent_of_the_mean_size": 3}}, "explaining_quantities": {"about": "These are for the first supercell, and the charges that came out stable, except those whose energy is only an estimate. Each functional relaxes from the last one's structure, and stops once it's predicted to gain under 8 meV more (16 in r²SCAN, after its first step), so distances may be a few hundredths of an Å off its own minimum, or still the last one's. One k-point can split bonds that should be equal, by as much as 6% for a soft centre in a narrow gap, and so a splitting of that size doesn't show a real distortion. A guest's move off its site may be false too. Orbitals are Kohn–Sham ones at the supercell's one k-point, which misses the band edges, and count from that functional's own valence-band top with no correction for the cell's charge, so they aren't transition levels. The nearest atoms needn't all be bonded.", "host_band_edges_on_r²SCAN's_structure_with_the_mean_potentials_aligned": {"r²SCAN": {"valence_band_top_eV": 0.0, "conduction_band_bottom_eV": 1.94}, "HSE06": {"valence_band_top_eV": -0.29, "conduction_band_bottom_eV": 2.02}}, "host_static_permittivity_in_r²SCAN_principal_values": [10.0, 10.0, 10.0], "r²SCAN": {"moments_and_shares": "within VASP's atomic spheres", "nearest_atoms_of_the_replaced_atom_Å": {"P": [2.37, 2.37, 2.37, 2.37]}, "by_charge": {"+2": {"nearest_atoms_Å": {"P": [2.32, 2.32, 2.32, 2.33]}, "guest_off_its_site_Å": 0.01, "largest_move_of_a_host_atom_Å": 0.07, "the_cell's_moment_μB": 2, "moment_on_the_guest_μB": 1.37, "highest_filled_orbital": {"eV": -0.41, "percent_on_the_guest": 41}, "lowest_empty_orbital": {"eV": 0.56, "percent_on_the_guest": 75}}, "+1": {"nearest_atoms_Å": {"P": [2.33, 2.33, 2.33, 2.33]}, "guest_off_its_site_Å": 0.01, "largest_move_of_a_host_atom_Å": 0.05, "the_cell's_moment_μB": 1, "moment_on_the_guest_μB": 0.72, "highest_filled_orbital": {"eV": 0.47, "percent_on_the_guest": 75}, "lowest_empty_orbital": {"eV": 0.84, "percent_on_the_guest": 77}}, "0": {"nearest_atoms_Å": {"P": [2.33, 2.33, 2.33, 2.34]}, "guest_off_its_site_Å": 0.0, "largest_move_of_a_host_atom_Å": 0.05, "the_cell's_moment_μB": 0, "highest_filled_orbital": {"eV": 0.79, "percent_on_the_guest": 77}, "lowest_empty_orbital": {"eV": 1.84, "percent_on_the_guest": 63}}, "-1": {"nearest_atoms_Å": {"P": [2.33, 2.33, 2.34, 2.34]}, "guest_off_its_site_Å": 0.07, "largest_move_of_a_host_atom_Å": 0.08, "the_cell's_moment_μB": 1, "moment_on_the_guest_μB": 0.43, "highest_filled_orbital": {"eV": 1.7, "percent_on_the_guest": 64}, "lowest_empty_orbital": {"eV": 2.14, "percent_on_the_guest": 59}}}}, "HSE06": {"moments_and_shares": "Hirshfeld's and Voronoi's, in our DFT code", "nearest_atoms_of_the_replaced_atom_Å": {"P": [2.37, 2.37, 2.37, 2.37]}, "by_charge": {"+2": {"nearest_atoms_Å": {"P": [2.3, 2.3, 2.3, 2.3]}, "guest_off_its_site_Å": 0.02, "largest_move_of_a_host_atom_Å": 0.09, "the_cell's_moment_μB": 2, "moment_on_the_guest_μB": 1.27, "highest_filled_orbital": {"eV": -0.48, "percent_on_the_guest": 18}, "lowest_empty_orbital": {"eV": 1.03, "percent_on_the_guest": 48}}, "+1": {"nearest_atoms_Å": {"P": [2.31, 2.31, 2.31, 2.31]}, "guest_off_its_site_Å": 0.01, "largest_move_of_a_host_atom_Å": 0.07, "the_cell's_moment_μB": 1, "moment_on_the_guest_μB": 0.68, "highest_filled_orbital": {"eV": 0.28, "percent_on_the_guest": 44}, "lowest_empty_orbital": {"eV": 1.39, "percent_on_the_guest": 50}}, "0": {"nearest_atoms_Å": {"P": [2.31, 2.31, 2.31, 2.31]}, "guest_off_its_site_Å": 0.01, "largest_move_of_a_host_atom_Å": 0.07, "the_cell's_moment_μB": 0, "highest_filled_orbital": {"eV": 0.63, "percent_on_the_guest": 47}, "lowest_empty_orbital": {"eV": 2.29, "percent_on_the_guest": 30}}, "-1": {"nearest_atoms_Å": {"P": [2.31, 2.31, 2.32, 2.32]}, "guest_off_its_site_Å": 0.07, "largest_move_of_a_host_atom_Å": 0.1, "the_cell's_moment_μB": 1, "moment_on_the_guest_μB": 0.47, "highest_filled_orbital": {"eV": 1.71, "percent_on_the_guest": 34}, "lowest_empty_orbital": {"eV": 2.58, "percent_on_the_guest": 25}}}}, "DD-RSH-CAM": {"moments_and_shares": "Hirshfeld's and Voronoi's, in our DFT code", "nearest_atoms_of_the_replaced_atom_Å": {"P": [2.38, 2.38, 2.38, 2.38]}, "by_charge": {"+2": {"nearest_atoms_Å": {"P": [2.31, 2.31, 2.31, 2.31]}, "guest_off_its_site_Å": 0.02, "largest_move_of_a_host_atom_Å": 0.09, "the_cell's_moment_μB": 2, "moment_on_the_guest_μB": 1.39, "highest_filled_orbital": {"eV": -0.55, "percent_on_the_guest": 10}, "lowest_empty_orbital": {"eV": 1.34, "percent_on_the_guest": 48}}, "+1": {"nearest_atoms_Å": {"P": [2.31, 2.31, 2.32, 2.32]}, "guest_off_its_site_Å": 0.01, "largest_move_of_a_host_atom_Å": 0.08, "the_cell's_moment_μB": 1, "moment_on_the_guest_μB": 0.73, "highest_filled_orbital": {"eV": 0.21, "percent_on_the_guest": 43}, "lowest_empty_orbital": {"eV": 1.67, "percent_on_the_guest": 50}}, "0": {"nearest_atoms_Å": {"P": [2.31, 2.31, 2.32, 2.32]}, "guest_off_its_site_Å": 0.0, "largest_move_of_a_host_atom_Å": 0.07, "the_cell's_moment_μB": 0, "highest_filled_orbital": {"eV": 0.52, "percent_on_the_guest": 46}, "lowest_empty_orbital": {"eV": 2.52, "percent_on_the_guest": 29}}, "-1": {"nearest_atoms_Å": {"P": [2.32, 2.32, 2.32, 2.32]}, "guest_off_its_site_Å": 0.08, "largest_move_of_a_host_atom_Å": 0.11, "the_cell's_moment_μB": 1, "moment_on_the_guest_μB": 0.49, "highest_filled_orbital": {"eV": 1.69, "percent_on_the_guest": 33}, "lowest_empty_orbital": {"eV": 2.79, "percent_on_the_guest": 22}}}}}, "structure": {"host": {"relaxed_in": "r²SCAN", "relaxed_by": "our DFT code", "cell": {"a": 5.473}, "sites": [["Ga", "1a", 0, 0, 0], ["Al", "3c", 0, 0.5, 0.5], ["P", "4e", 0.2502, 0.2502, 0.2502]], "starting_structure": "an ordered model of a disordered alloy, made by putting other elements into a structure from the Materials Project or the Crystallography Open Database and relaxing it with the learned potential PET-OMat"}, "defect_in_r²SCAN": {"supercell_vectors_Å": [[-5.473, -5.473, 5.473], [-5.473, 5.473, 5.473], [-5.473, 0.0, -10.945]], "the_16_nearest_atoms_from_the_guest_by_charge_Å": {"+2": [["P", 1.34, -1.34, -1.34], ["P", -1.34, 1.34, -1.35], ["P", 1.35, 1.34, 1.34], ["P", -1.34, -1.35, 1.34], ["Al", -2.76, -2.76, -0.06], ["Al", 0.07, -2.76, 2.76], ["Al", -2.76, 0.05, 2.76], ["Al", 2.76, -2.76, 0.05], ["Al", -0.04, 2.76, 2.77], ["Al", -0.06, -2.76, -2.76], ["Al", -2.77, 2.76, 0.04], ["Al", 0.05, 2.76, -2.77], ["Al", 2.77, 0.05, -2.77], ["Al", 2.78, -0.05, 2.76], ["Al", 2.78, 2.76, -0.05], ["Al", -2.77, -0.05, -2.77]], "+1": [["P", 1.35, 1.35, 1.33], ["P", -1.34, 1.35, -1.34], ["P", 1.34, -1.36, -1.33], ["P", -1.34, -1.37, 1.34], ["Al", -2.74, 0.03, 2.75], ["Al", -0.02, 2.75, 2.75], ["Al", 0.04, -2.75, 2.75], ["Al", 2.75, -0.03, 2.75], ["Al", -0.03, -2.75, -2.75], ["Al", -2.75, -0.03, -2.75], ["Al", 2.75, 0.03, -2.75], ["Al", 0.02, 2.74, -2.76], ["Al", -2.75, -2.76, -0.03], ["Al", -2.76, 2.75, 0.03], ["Al", 2.76, -2.76, 0.03], ["Al", 2.77, 2.75, -0.03]], "0": [["P", -1.35, 1.35, -1.34], ["P", 1.34, 1.34, 1.34], ["P", 1.35, -1.34, -1.34], ["P", -1.35, -1.34, 1.35], ["Al", -0.01, -2.74, -2.73], ["Al", -2.74, -2.74, -0.01], ["Al", -2.74, -0.01, -2.74], ["Al", 0.01, -2.74, 2.74], ["Al", 0.01, 2.74, -2.74], ["Al", 2.74, -2.74, 0.01], ["Al", 0.0, 2.74, 2.74], ["Al", 2.74, 0.02, -2.74], ["Al", -2.74, 2.74, 0.01], ["Al", 2.74, -0.01, 2.74], ["Al", -2.74, 0.01, 2.75], ["Al", 2.74, 2.74, -0.01]], "-1": [["P", 1.34, 1.39, 1.31], ["P", -1.34, 1.39, -1.31], ["P", 1.41, -1.26, -1.38], ["P", -1.41, -1.26, 1.38], ["Al", -0.01, -2.65, 2.72], ["Al", 0.01, -2.65, -2.72], ["Al", 2.75, -2.66, -0.02], ["Al", -2.75, -2.66, 0.02], ["Al", 2.74, 0.08, 2.71], ["Al", -2.74, 0.08, -2.71], ["Al", 0.01, 2.78, 2.71], ["Al", -0.01, 2.78, -2.71], ["Al", -2.77, 0.07, 2.75], ["Al", 2.77, 0.07, -2.75], ["Al", -2.73, 2.79, 0.0], ["Al", 2.74, 2.79, 0.0]]}}}, "notes": {"on all the methods": ["Charges from +4 to −4 were calculated, in a supercell of 48 atoms whose images lie 9.5 Å apart. There, at one mean-value k-point, away from Γ, VASP relaxed 55 defect structures with PBEsol, and then, with r²SCAN, the best at each charge that the defect held. A relaxation stops, often at its first step in the second functional, once it is predicted to gain under 4 meV more in the first or 8 meV in the second (16 after its first step), and that gain is counted. One that runs out of steps may have up to 50 meV left. The size correction (after Kumagai and Oba) uses a static permittivity of 10.0. Of the structures in PBEsol, 20 began from random distortions, at charges of +2, +1, 0, −1 and −2. Where PBEsol left other forms near the best there, the lowest few were relaxed in r²SCAN too. That stage found no clearly lower state that is counted.", "Only the nearest neighbours are listed, so longer bonds may be left out.", "Every value leaves out spin–orbit coupling, which in r²SCAN narrows the host's gap by 0.02 eV (1%). It is strong in the 5d shell of Re, so any level or spin that involves that shell is less sure.", "The host was relaxed with its symmetry kept. On a coarser k-mesh that both codes took, VASP's gap with the supercell's PAW files differs from our DFT code's in HSE06 by +0.003 eV (+0.1%), and in DD-RSH-CAM by +0.009 eV (+0.4%).", "DD-RSH-CAM's share of exact exchange comes from the electronic permittivity in r²SCAN, and wasn't made self-consistent. Fitted to the screening in the random-phase approximation on r²SCAN's bands, its inverse range is 1.24 Å⁻¹.", "The search can still miss a lower structure. In 91 settled defects of a random sample, twelve further random starting structures at each charge that they held lowered the least energy at some Fermi level by over 0.1 eV in 11, in r²SCAN's first supercell. The median of those falls was 0.4 eV (17% of the gap), and the largest 1.9 eV. Counting unstable charges too, 27 of 424 states fell by over 0.1 eV. This record's values include no such further random structures.", "To scale any error here, 0.1 eV is 4.3% of this crystal's gap in HSE06. The tests and other runs of ours that the methods' notes cite mostly used earlier builds of the programs."], "on r²SCAN": ["Aligned by the mean electrostatic potential, HSE06's valence-band top lies 0.29 eV below r²SCAN's, and its conduction-band bottom 0.08 eV above r²SCAN's, whose gap is 1.94 eV with the supercell's settings. Unless it is said below, a deep level stays put while those edges move, so its depth changes by that edge's shift.", "With r²SCAN, VASP also relaxed the states that are stable or nearly so in a larger supercell, of 96 atoms whose images lie 13.4 Å apart, and corrected them likewise. That changed their energies by −0.12 eV at +2, −0.08 eV at +1, −0.07 eV at 0 and −0.11 eV at −1. The results include those changes, while the structures and the relaxation that follows a capture are the first cell's. Any other charge takes the change of the nearest one that was repeated. Counting from the valence-band top, the first cell alone gave (+2/+1) at 0.35 eV; (+1/0) at 0.93 eV; (0/−1) at 2.20 eV.", "At a charge of +2, with two unpaired electrons and 85% of the atoms' spin on one Re, it has 4 P at 2.33 Å, where Ga had 4 P at 2.37 Å. At a charge of +1, with one unpaired electron and 86% of the atoms' spin on one Re, it has 4 P at 2.33 Å, where Ga had 4 P at 2.37 Å. At a charge of 0, it has 4 P at 2.33 Å, where Ga had 4 P at 2.37 Å. At a charge of −1, with one unpaired electron and 75% of the atoms' spin on one Re, it has 4 P at 2.34 Å, where Ga had 4 P at 2.37 Å.", "These energies put the crystal 3 meV per atom above its competing phases of other formulas, which is within the functional's error, so it is taken as level with them, which narrows the chemical potentials' range or fixes them.", "At a charge of +1 the defect can capture an electron from the conduction-band bottom, which frees 1.37 eV. The atoms then move, by 0.6 amu^½ Å in mass-weighted distance, and give 0.12 eV to phonons, so the emission peaks at 1.25 eV. Of that relaxation, 0.05 eV is the correction for the cell's size, mostly for the ions' polarisation beyond it. The motion and its forces are only those within the cell. They relax too little within the cell for the phonons' energy to be told from noise, but by a classical estimate the band is 0.19 eV wide at half its height at 300 K. As it came, that energy is 43 meV, for a Huang–Rhys factor of 2.8, which is only for information. The two states' parabolas cross 3.2 eV up, which is the classical barrier to capture without light. Any error in HSE06's gap passes into these energies. This isn't the light of a transition within Re's own d or f shells, which wasn't calculated. With so little relaxation the barrier can't be told from noise either. In our tests of an earlier version of this method in GaN, emission peaks were 0.15 to 0.9 eV too low, or 4 to 26% of its gap.", "Where Re has a partly filled d or f shell, its levels are less sure, since r²SCAN misplaces such a shell.", "With the Fermi level at the valence-band top, the formation energy is 3.09 eV at a charge of +4, 10.98 eV at −3 and 14.59 eV at −4. By these runs those charges are never stable, and in a larger cell the defect may not keep them.", "The chemical potentials rest on energies at 0 K in r²SCAN, by our DFT code, of the elements, the host and any competing phases, each relaxed within its symmetry and searched for lower magnetic states in small cells. Those phases were picked from lists of known and predicted crystals by earlier calculations and learned potentials' estimates, so one may have been missed. Unmeasured cells that seem to be only the host with a little of the guest weren't counted."], "on HSE06": ["Our DFT code then relaxed the perfect cell and eleven of the defect's structures in HSE06, on the same lattice. The perfect cell's atoms hardly moved. The valence-band top and the gap of 2.31 eV are HSE06's by our DFT code for the crystal's own cell, whose atoms were relaxed likewise, but on a k-mesh and with its symmetry kept. That hardly changed the gap.", "At each structure's end our DFT code searched for a lower electronic state, with the net spin free. The atoms were held in that search, so it can miss a state that is lower only once they have moved. For the states that count it found none more than 0.03 eV lower.", "With r²SCAN, VASP also relaxed the states that are stable or nearly so in a larger supercell, of 96 atoms whose images lie 13.4 Å apart, and corrected them likewise. That changed their energies by −0.12 eV at +2, −0.08 eV at +1, −0.07 eV at 0 and −0.11 eV at −1. HSE06 wasn't run in that cell, and its energies at those charges are given the same changes. Any other charge takes the change of the nearest one that was repeated.", "As the Fermi level rises through the gap, the defect's charge goes from +2 to +1, then 0, then −1. (+2/+1) lies 0.25 eV above the valence-band top and 2.05 eV below the conduction-band bottom. (+1/0) lies 0.86 eV above the valence-band top and 1.44 eV below the conduction-band bottom. (0/−1) lies 2.13 eV above the valence-band top and 0.18 eV below the conduction-band bottom.", "Counting from the valence-band top, the study from r²SCAN's energies, in the same gap, has (+2/+1) at 0.39 eV; (+1/0) at 0.94 eV; (0/−1) at 2.16 eV.", "At a charge of +2, with two unpaired electrons and 64% of the atoms' spin on one Re, it has 4 P at 2.30 Å, where Ga had 4 P at 2.37 Å. At a charge of +1, with one unpaired electron and 68% of the atoms' spin on one Re, it has 4 P at 2.31 Å, where Ga had 4 P at 2.37 Å. At a charge of 0, it has 4 P at 2.31 Å, where Ga had 4 P at 2.37 Å. At a charge of −1, with one unpaired electron and 47% of the atoms' spin on one Re, it has 4 P at 2.32 Å, where Ga had 4 P at 2.37 Å.", "The defect's own relaxation in HSE06 gained 0.03 eV at +4, 0.02 eV at +3, 0.01 eV at +2, 0.01 eV at +1, 0.01 eV at 0, 0.01 eV at −1, 0.01 eV at −2, 0.01 eV at −3 and 0.01 eV at −4.", "At a charge of +1 the defect can capture an electron from the conduction-band bottom, which frees 1.44 eV. The atoms then move, by 0.7 amu^½ Å in mass-weighted distance, and give 0.11 eV to phonons, so the emission peaks at 1.33 eV. Of that relaxation, 0.05 eV is the correction for the cell's size, mostly for the ions' polarisation beyond it. The motion and its forces are only those within the cell. They relax too little within the cell for the phonons' energy to be told from noise, but by a classical estimate the band is 0.18 eV wide at half its height at 300 K. As it came, that energy is 45 meV, for a Huang–Rhys factor of 2.5, which is only for information. The two states' parabolas cross 4.0 eV up, which is the classical barrier to capture without light. Any error in HSE06's gap passes into these energies. This isn't the light of a transition within Re's own d or f shells, which wasn't calculated. With so little relaxation the barrier can't be told from noise either. This hybrid's light, as it's calculated here, wasn't checked against measurement.", "Where Re has a partly filled d or f shell, its levels are less sure, since its starting structures and spins come from semilocal functionals, and a hybrid too can misplace such a shell. That near the valence-band top, and at so high a charge, (+2/+1) may not lie in the gap at all, given the error of the correction for the cell's size."], "on DD-RSH-CAM": ["Our DFT code then relaxed the perfect cell and eleven of the defect's structures in DD-RSH-CAM, on the same lattice. The perfect cell's atoms moved by up to 0.01 Å, which gained 0.01 eV, and the defect's structures were given the same moves beforehand. The valence-band top and the gap of 2.46 eV are DD-RSH-CAM's by our DFT code for the crystal's own cell, whose atoms were relaxed likewise, but on a k-mesh and with its symmetry kept. That widened the gap by 0.01 eV. DD-RSH-CAM's share of exact exchange falls from 100% at short range to 13% at long range, which is the inverse of the crystal's electronic permittivity, and is half way between at 0.4 Å.", "At each structure's end our DFT code searched for a lower electronic state, with the net spin free. The atoms were held in that search, so it can miss a state that is lower only once they have moved. For the states that count it found none more than 0.03 eV lower.", "With r²SCAN, VASP also relaxed the states that are stable or nearly so in a larger supercell, of 96 atoms whose images lie 13.4 Å apart, and corrected them likewise. That changed their energies by −0.12 eV at +2, −0.08 eV at +1, −0.07 eV at 0 and −0.11 eV at −1. DD-RSH-CAM wasn't run in that cell, and its energies at those charges are given the same changes. Any other charge takes the change of the nearest one that was repeated.", "As the Fermi level rises through the gap, the defect's charge goes from +2 to +1, then 0, then −1. (+2/+1) lies 0.37 eV above the valence-band top and 2.09 eV below the conduction-band bottom. (+1/0) lies 0.94 eV above the valence-band top and 1.52 eV below the conduction-band bottom. (0/−1) lies 2.23 eV above the valence-band top and 0.23 eV below the conduction-band bottom.", "Counting from the valence-band top, the study from r²SCAN's energies, in HSE06's gap of 2.3 eV, has (+2/+1) at 0.39 eV; (+1/0) at 0.94 eV; (0/−1) at 2.16 eV. That puts (+2/+1) 1.91 eV, (+1/0) 1.37 eV and (0/−1) 0.14 eV below HSE06's conduction-band bottom.", "At a charge of +2, with two unpaired electrons and 70% of the atoms' spin on one Re, it has 4 P at 2.31 Å, where Ga had 4 P at 2.38 Å. At a charge of +1, with one unpaired electron and 73% of the atoms' spin on one Re, it has 4 P at 2.31 Å, where Ga had 4 P at 2.38 Å. At a charge of 0, it has 4 P at 2.32 Å, where Ga had 4 P at 2.38 Å. At a charge of −1, with one unpaired electron and 49% of the atoms' spin on one Re, it has 4 P at 2.32 Å, where Ga had 4 P at 2.38 Å.", "The defect's own relaxation in DD-RSH-CAM gained 0.05 eV at +4, 0.03 eV at +3, 0.02 eV at +2, 0.02 eV at +1, 0.02 eV at 0, 0.02 eV at −1, 0.02 eV at −2, 0.02 eV at −3 and 0.03 eV at −4.", "At a charge of +1 the defect can capture an electron from the conduction-band bottom, which frees 1.52 eV. The atoms then move, by 0.7 amu^½ Å in mass-weighted distance, and give 0.12 eV to phonons, so the emission peaks at 1.40 eV. Of that relaxation, 0.05 eV is the correction for the cell's size, mostly for the ions' polarisation beyond it. The motion and its forces are only those within the cell. They relax too little within the cell for the phonons' energy to be told from noise, but by a classical estimate the band is 0.18 eV wide at half its height at 300 K. As it came, that energy is 46 meV, for a Huang–Rhys factor of 2.6, which is only for information. The two states' parabolas cross 4.2 eV up, which is the classical barrier to capture without light. Any error in DD-RSH-CAM's gap passes into these energies. This isn't the light of a transition within Re's own d or f shells, which wasn't calculated. With so little relaxation the barrier can't be told from noise either. This hybrid's light, as it's calculated here, wasn't checked against measurement.", "Where Re has a partly filled d or f shell, its levels are less sure, since its starting structures and spins come from semilocal functionals, and a hybrid too can misplace such a shell."]}, "run_times": ["HSE06 single point, with a search for lower states, in our DFT code, 2 runs (48 atoms): 51 to 214 s each on 8 vCPUs (AMD EPYC, Intel Xeon).", "HSE06 relaxation, with a search for lower states, in our DFT code, 12 runs (48 atoms): 49 to 715 s each on 8 vCPUs (AMD EPYC, Intel Xeon).", "HSE06 band edges of the host in our DFT code, 2 runs (8 atoms): 7 to 10 s each on 16 vCPUs (AMD EPYC, Intel Xeon).", "HSE06 relaxation of the host's own cell in our DFT code (8 atoms): 13 s on 8 vCPUs (AMD EPYC).", "DD-RSH-CAM single point, with a search for lower states, in our DFT code, 2 runs (48 atoms): 92 to 113 s each on 8 vCPUs (AMD EPYC, Intel Xeon).", "DD-RSH-CAM relaxation, with a search for lower states, in our DFT code, 12 runs (48 atoms): 48 to 1,862 s each on 8 vCPUs (AMD EPYC, Intel Xeon).", "DD-RSH-CAM band edges of the host in our DFT code, 2 runs (8 atoms): 14 to 15 s each on 16 vCPUs (Intel Xeon).", "DD-RSH-CAM relaxation of the host's own cell in our DFT code (8 atoms): 17 s on 8 vCPUs (AMD EPYC).", "HSE06 single point of a reference in our DFT code, 2 runs (2 to 4 atoms): 20 to 31 s each on 8 vCPUs (AMD EPYC).", "r²SCAN single point, with a search for lower states, in our DFT code, 5 runs (48 atoms): 25 to 128 s each on 8 vCPUs (AMD EPYC, Intel Xeon).", "r²SCAN single point of a reference in our DFT code, 2 runs (2 to 4 atoms): 3 to 13 s each on 8 vCPUs (AMD EPYC, Intel Xeon).", "G₀W₀ of the host in our DFT code (8 atoms): 6 s on 16 vCPUs (AMD EPYC).", "G₀W₀ of a doped supercell in our DFT code (48 atoms): 27 s on 16 vCPUs (AMD EPYC)."]}